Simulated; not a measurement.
{"formula": "UFe4Al8", "space_group": "I4/mmm", "property": "phonon-limited electrical resistivity", "method": {"name": "Harmonic phonons and their coupling to each spin's electrons by linear response in PBEsol, without spin–orbit coupling, and then the Boltzmann equation with the spins held in the ground state's order, whose result our own script scales to the converged plasma energies", "program": "dft", "known_error": "It leaves out magnons and disorder of the spins, and in our tests it gave 0.24 to 0.79 times the measured resistivities of seven magnets that are ordered at 300 K, and Fe's current a polarisation of 21%, against 77% measured in a film (arXiv:2412.20531), but no crystal in those tests has f electrons among its bands."}, "notes": ["The mesh of phonons stands for a supercell 12 Å wide.", "The resistivity that is given without an axis is the inverse of the conductivity's mean over directions, any mean free path is a mean too, and each plasma energy a root mean square.", "Magnons and disorder of the spins are left out. They add to the resistivity and mix the two spins' currents, the more so the nearer the ordering temperature is, which isn't calculated here. PBEsol treats the f electrons of U as ordinary band electrons, which is wrong where they are nearly localised. Spin–orbit coupling, which mixes the spins, is left out too, and may matter with U.", "A magnet's phonons are interpolated plainly, with no correction from the mesh for the Fermi surface, which can put λ a fifth or more off.", "These numbers are for spins that are held in order, which can itself make directions differ. If the real crystal orders only below 300 K, or not at all, then at 300 K its current isn't polarised, and any disordered moments may scatter more than the phonons do.", "It's in PBEsol since we don't run r²SCAN's linear response on magnets.", "The remaining notes are on the crystal's structure and ground state.", "A partly filled 5f shell has several states in r²SCAN, and a calculation can end in one that is up to 0.1 eV per atom above the lowest, with another gap and another ranking of the magnetic orders. In our tests, r²SCAN's volumes for metals with moments on uranium ran from 4% too small to 7% too large.", "DFT can miss strong correlation in the 5f bands of uranium, so the real states at the Fermi level may be quite different.", "r²SCAN can give a metal moments that are too large, or that the real one lacks, and can choose the wrong order."], "caution": "Some of these results are doubtful; see the notes after them.", "values": {"resistivity_300K_microohm_cm": 54, "principal_resistivity_300K_microohm_cm": [44, 52, 75], "current_weighted_mean_free_path_300K_nm": 5.5, "currents_spin_polarisation_towards_the_majority_percent": -46, "largest_size_of_that_polarisation_along_any_direction_percent": 62, "carriers_by_spin": {"majority": {"plasma_energy_eV": 1.2, "states_at_fermi_level_per_eV_per_atom": 0.66, "electron_phonon_coupling_lambda": 0.24, "transport_electron_phonon_coupling": 0.25}, "minority": {"plasma_energy_eV": 1.8, "states_at_fermi_level_per_eV_per_atom": 0.25, "electron_phonon_coupling_lambda": 0.25, "transport_electron_phonon_coupling": 0.24}}}, "structure": {"cell": {"a": 8.767, "c": 4.975}, "sites": [["U", "2a", 0, 0, 0], ["Fe", "8f", 0.25, 0.25, 0.25], ["Al", "8i", 0.3443, 0, 0], ["Al", "8j", 0.278, 0.5, 0]], "relaxed_in": "r²SCAN", "starting_structure": "a calculated one from the Materials Project"}, "measured": ["The measured Néel temperature of its Fe atoms is about 150 K (quoted by Paixao et al., Physical Review B, 1997)."], "ground_state": {"method": "r²SCAN", "program": "dft", "energy_above_hull_meV_per_atom": 0, "magnetic_order": "ferrimagnetic", "kind_of_order_is_decided_in_this_method": false}, "notes_on_the_results": {"notes": ["The values aren't for the structure given, but for the one to which it relaxes again in PBEsol, where its volume is 4.2% smaller. The moments within its atoms' spheres are 34% below the ground state's, and its net moment is 1.42 μB per formula unit, against the ground state's 2.08.", "The current is shared between the spins by Ziman's formula, as if only phonons scattered, and no collision flipped a spin. Its polarisation is then −46% in the mean over directions, and runs from −62% to −29% with the direction.", "Any mean free path isn't scaled to the converged plasma energies, and its convergence wasn't checked. With an eighth of the points on the mesh for the Fermi surface, the resistivity differs by up to 3%. For any spin that carries much of the current, the full mesh's density of states is within 3% of the converged one. The phonons' own mesh wasn't refined. At q = (0.5, 0, 0.5), q = (0.5, 0.5, 0), q = (1, 0, 0) and q = (1, 0.5, 0.5) in the reciprocal axes of the cell that is given, where a distortion would double the primitive cell, the phonons are merely interpolated, so an instability there could be missed.", "The remaining notes are on the crystal's structure and ground state.", "The ground state's moments on uranium are the spins alone, without the orbital moments that spin–orbit coupling brings. The real moments on uranium, and their order, may be quite different, and in many such metals they vanish.", "The magnetic order is undecided, since most of the net moment is that of U spins, alone or in chains or layers, on which the other spins' couplings largely cancel, and no order was obtained that differs only in that these alternate.", "In its magnetic order, a distortion strains the crystal by up to 0.9% and shifts atoms by up to 0.02 Å, which is averaged out in the structure that is given."]}, "run_times": {"this_property": ["PBEsol single point (13 atoms, 45 k-points, spin-polarised): 9 s on 4 vCPUs (Intel Xeon).", "PBEsol single point (13 atoms, 500 k-points, spin-polarised): 7 s on 16 vCPUs (AMD EPYC).", "PBEsol relaxation (13 atoms, 180 k-points, spin-polarised, 5 steps): 36 s on 16 vCPUs (AMD EPYC).", "PBEsol DFPT electron–phonon coupling with its ground state and Boltzmann resistivity (13 atoms, 324 k-points, 12-point q-mesh, 6,144-point fine k- and q-mesh, spin-polarised): 2.1 h on 60 vCPUs (Intel Xeon).", "Together these used 129 vCPU-hours."]}}